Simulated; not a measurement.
{"formula": "Mg2Pb", "space_group": "Fm-3m", "property": "a first look at the mean thermal expansion and, from orthorhombic up, each axis's", "method": {"name": "quasi-harmonic phonons in a learned potential, starting from the crystal as relaxed in r²SCAN", "program": "the learned potential PET-MAD", "settings": {"potential": "PET-MAD"}, "run_in": "PET-MAD", "by_quantity": ["bulk modulus: PET-MAD, Reuss's bound at 300 K, on a structure that the potential relaxed and DFT didn't", "Grüneisen parameter, linear thermal expansion: PET-MAD, quasi-harmonic to first order, on a structure that the potential relaxed and DFT didn't, at 300 K", "heat capacity: PET-MAD, quasi-harmonic to first order, at constant pressure, on a structure that the potential relaxed and DFT didn't, at 300 K"], "in_general": "The potential, not DFT, relaxes the crystal, whose phonons are calculated with it pulled and pushed. Grüneisen's relation gives the expansion, at the volume of 0 K. A potential's phonons can change erratically with strain. Which axis expands most is often wrong. The potential gives the forces and stresses. Our own scripts relax the crystal and take its compliance and force constants by finite differences, phonopy interpolates those, and the scripts sum over the modes.", "caveats": ["This first-order formula was chosen here over the full quasi-harmonic one because it matched measured expansions better, and this crystal may have been among those compared."]}, "values": {"mean_linear_thermal_expansion_at_300_K_by_a_learned_potential_in_10⁻⁶/K": 18.6, "mean_linear_thermal_expansion_from_300_to_1000_K_by_a_learned_potential_in_10⁻⁶/K": null, "mean_Grüneisen_parameter_at_300_K_by_a_learned_potential": 1.52, "thermal_pressure_coefficient_at_300_K_by_a_learned_potential_in_MPa/K": 2.23, "Reuss_bulk_modulus_at_300_K_by_a_learned_potential_in_GPa": "38.3 (and 41.0 at 0 K without vibrations)", "heat_capacity_at_constant_pressure_at_300_K_by_a_learned_potential_in_J/(K·mol_of_atoms)": 24.3, "thermal_expansion_along_a_at_300_K_by_a_learned_potential_in_10⁻⁶/K": 18.6, "thermal_expansion_along_b_at_300_K_by_a_learned_potential_in_10⁻⁶/K": 18.6, "thermal_expansion_along_c_at_300_K_by_a_learned_potential_in_10⁻⁶/K": 18.6}, "structure": {"cell": {"a": 6.828}, "sites": [["Mg", "8c", 0.25, 0.25, 0.25], ["Pb", "4a", 0, 0, 0]], "relaxed_in": "r²SCAN", "starting_structure": "a measured one from the Crystallography Open Database"}, "notes_on_the_results": {"notes": ["Thermal expansion, quasi-harmonic to first order, in the learned potential PET-MAD, which learned r²SCAN. The potential itself relaxed the crystal, to 26.67 Å³ per atom, and every value here is for that structure, which DFT didn't relax. The phonons are on a dense mesh, with the crystal pulled and pushed a little. It leaves out electrons, spins, defects, melting and other changes of phase, and any anharmonicity beyond the modes' shift with strain.", "At 300 K the mean linear coefficient is 18.6 × 10⁻⁶/K. The mean coefficient is 12.0 at 100 K, 17.3 at 200 K, 19.1 at 400 K, 19.4 at 500 K and 19.6 at 700 K. By 1000 K its mean length has changed by over 1.7%, beyond which this first-order theory isn't trusted. At face value, and if the crystal stays solid, it gives an average of 19.5 from 300 to 1000 K, which isn't counted as a result. The modes and the stiffness are kept as at 0 K, so a real crystal's coefficient usually rises further when hot.", "At 300 K the coefficient is the mean Grüneisen parameter, 1.52, times the heat capacity, 1.47 J/(K cm³), over three times the bulk modulus, 39.9 GPa by Reuss's bound, all at the volume that zero-point motion gives at 0 K. The first two multiply to the thermal pressure coefficient, by which the pressure rises at fixed volume: 2.23 MPa/K.", "The lowest third of the modes, at 61 cm⁻¹ on average and with 89% of their kinetic energy on Pb, have a Grüneisen parameter of 0.66, and add 2.8 × 10⁻⁶/K to the mean coefficient. For the middle third (169 cm⁻¹, 95% on Mg) those are 2.09 and 8.5, and for the highest (219 cm⁻¹, 94% on Mg) 1.88 and 7.3.", "Zero-point motion changes the static crystal's volume by +0.74%, and warming to 300 K by a further +1.16%. That takes the bulk modulus from the static crystal's 41.0 GPa to 38.3. The heat capacity at 300 K is 23.7 J/(K·mol of atoms) at constant volume, and 24.3 at constant pressure."]}, "run_times": {"this_calculation": ["The learned potential PET-MAD, relaxation (3 atoms): 10 s on 4 vCPUs (AMD EPYC).", "The learned potential PET-MAD, relaxation, and quasi-harmonic phonons in supercells (3-atom unit cell): 24 s on 4 vCPUs (AMD EPYC).", "Together these used 2.3 vCPU-minutes."]}}